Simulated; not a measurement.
{"series": "Core levels after adsorption of trimethylsilyl compounds, Me3SiX, on bare GaAs(110)", "what_changes": "the group X", "about": "These values are gathered from the members' own records, and the series may have further members that aren't given here. A pair of members is compared in the methods that have both. The methods disagree on it if two put it in opposite orders, each by more than any stated margin, and it's otherwise too close to tell if one is within that margin. Signs are counted likewise. A percentage is null where the mean size is within the margin. Agreement between methods doesn't show that they're right.", "quantities": [{"quantity": "Si 2p3/2 binding energy from the clean face's vacuum level, in eV", "methods_and_checks": ["Plane-wave PAW DFT in VASP 6.6.1, as the difference of total energies with and without a core hole, corrected on a surface for the hole's periodic images. Each functional takes the same structure, which r²SCAN+rVV10 in our DFT code relaxed, mostly from a learned potential's proposal. Each element's binding energies are tied to one measured line, so the functionals' agreement on their size shows little, and it's their changes between members that test them. The runs have a frozen core, and on our test molecules r²SCAN's 2p shifts of Al, Si, P and S were on average 6 to 7% larger than all-electron PySCF's, by up to 0.6 eV, and some metals' were off by as large a share or more. A small shift whose initial- and final-state parts nearly cancel can be off by a larger one. A member with unlike atoms of an element gives the sort that its note names. Unless the quantity names an element, that atom can be of another element from one member to the next, as the one that binds comes first. Outside metals each face has its own zero, its vacuum level, so a change of binding energy between faces includes that of their potentials, and spectra wouldn't show it as it stands. Members can differ in their site and coverage, and their own records have the known errors."], "members": [{"member": "SiMe3(NMe2)", "note": "2p3/2 of Si in SiMe3(NMe2), bonded to N and 3 C; its sort is unchecked against measurements", "r²SCAN": 106.26, "HSE06": 106.27, "PBEsol": 106.2}, {"member": "SiMe3(NHSiMe3)", "note": "2p3/2 of Si in SiMe3(NHSiMe3), bonded to N and 3 C; its sort is unchecked against measurements", "r²SCAN": 106.2, "HSE06": 106.19, "PBEsol": 106.11}], "agreement": {"margin": 0.1, "all methods": {"on_each_member's_sign": {"agree": 2, "disagree": 0}, "on_each_pair's_order": {"agree": 0, "disagree": 0, "too_close_to_tell": 1}}, "HSE06 against r²SCAN": {"on_each_member's_sign": {"agree": 2, "disagree": 0}, "on_each_pair's_order": {"agree": 0, "disagree": 0, "too_close_to_tell": 1}, "mean_difference": 0.0, "mean_absolute_difference_as_percent_of_the_mean_size": 0.0, "mean_absolute_difference_in_changes_between_members_as_percent_of_their_mean_size": null}, "PBEsol against r²SCAN": {"on_each_member's_sign": {"agree": 2, "disagree": 0}, "on_each_pair's_order": {"agree": 0, "disagree": 0, "too_close_to_tell": 1}, "mean_difference": -0.075, "mean_absolute_difference_as_percent_of_the_mean_size": 0.1, "mean_absolute_difference_in_changes_between_members_as_percent_of_their_mean_size": null}}}, {"quantity": "shift of the named atom's line from the free molecule's, in eV", "methods_and_checks": ["Plane-wave PAW DFT in VASP 6.6.1, as the difference of total energies with and without a core hole, corrected on a surface for the hole's periodic images. Each functional takes the same structure, which r²SCAN+rVV10 in our DFT code relaxed, mostly from a learned potential's proposal. Each element's binding energies are tied to one measured line, so the functionals' agreement on their size shows little, and it's their changes between members that test them. The runs have a frozen core, and on our test molecules r²SCAN's 2p shifts of Al, Si, P and S were on average 6 to 7% larger than all-electron PySCF's, by up to 0.6 eV, and some metals' were off by as large a share or more. A small shift whose initial- and final-state parts nearly cancel can be off by a larger one. A member with unlike atoms of an element gives the sort that its note names. Unless the quantity names an element, that atom can be of another element from one member to the next, as the one that binds comes first. Outside metals each face has its own zero, its vacuum level, so a change of binding energy between faces includes that of their potentials, and spectra wouldn't show it as it stands. Members can differ in their site and coverage, and their own records have the known errors."], "members": [{"member": "SiMe3(NMe2)", "note": "2p3/2 of Si in SiMe3(NMe2), bonded to N and 3 C; counted from free SiMe3(NMe2)'s Si bonded to N and 3 C; its sort is unchecked against measurements", "r²SCAN": 0.41, "HSE06": 0.39, "PBEsol": 0.34}, {"member": "SiMe3(NHSiMe3)", "note": "2p3/2 of Si in SiMe3(NHSiMe3), bonded to N and 3 C; counted from free SiMe3(NHSiMe3)'s Si bonded to N and 3 C; its sort is unchecked against measurements", "r²SCAN": 0.3, "HSE06": 0.28, "PBEsol": 0.22}], "agreement": {"margin": 0.1, "all methods": {"on_each_member's_sign": {"agree": 2, "disagree": 0}, "on_each_pair's_order": {"agree": 1, "disagree": 0}}, "HSE06 against r²SCAN": {"on_each_member's_sign": {"agree": 2, "disagree": 0}, "on_each_pair's_order": {"agree": 1, "disagree": 0}, "mean_difference": -0.02, "mean_absolute_difference_as_percent_of_the_mean_size": 5.6, "mean_absolute_difference_in_changes_between_members_as_percent_of_their_mean_size": 0.0}, "PBEsol against r²SCAN": {"on_each_member's_sign": {"agree": 2, "disagree": 0}, "on_each_pair's_order": {"agree": 1, "disagree": 0}, "mean_difference": -0.075, "mean_absolute_difference_as_percent_of_the_mean_size": 21.1, "mean_absolute_difference_in_changes_between_members_as_percent_of_their_mean_size": 9.1}}}, {"quantity": "N 1s binding energy from the clean face's vacuum level, in eV", "methods_and_checks": ["Plane-wave PAW DFT in VASP 6.6.1, as the difference of total energies with and without a core hole, corrected on a surface for the hole's periodic images. Each functional takes the same structure, which r²SCAN+rVV10 in our DFT code relaxed, mostly from a learned potential's proposal. Each element's binding energies are tied to one measured line, so the functionals' agreement on their size shows little, and it's their changes between members that test them. The runs have a frozen core, and on our test molecules r²SCAN's 2p shifts of Al, Si, P and S were on average 6 to 7% larger than all-electron PySCF's, by up to 0.6 eV, and some metals' were off by as large a share or more. A small shift whose initial- and final-state parts nearly cancel can be off by a larger one. A member with unlike atoms of an element gives the sort that its note names. Unless the quantity names an element, that atom can be of another element from one member to the next, as the one that binds comes first. Outside metals each face has its own zero, its vacuum level, so a change of binding energy between faces includes that of their potentials, and spectra wouldn't show it as it stands. Members can differ in their site and coverage, and their own records have the known errors."], "members": [{"member": "SiMe3(NMe2)", "note": "1s of N in SiMe3(NMe2), bonded to 2 C and Si, and to Ga of the surface; its sort is unchecked against measurements", "r²SCAN": 404.43, "HSE06": 404.48, "PBEsol": 404.52}, {"member": "SiMe3(NHSiMe3)", "note": "1s of N in SiMe3(NHSiMe3), bonded to H and 2 Si, and to Ga of the surface; its sort is unchecked against measurements", "r²SCAN": 403.69, "HSE06": 403.7, "PBEsol": 403.67}], "agreement": {"margin": 0.1, "all methods": {"on_each_member's_sign": {"agree": 2, "disagree": 0}, "on_each_pair's_order": {"agree": 1, "disagree": 0}}, "HSE06 against r²SCAN": {"on_each_member's_sign": {"agree": 2, "disagree": 0}, "on_each_pair's_order": {"agree": 1, "disagree": 0}, "mean_difference": 0.03, "mean_absolute_difference_as_percent_of_the_mean_size": 0.0, "mean_absolute_difference_in_changes_between_members_as_percent_of_their_mean_size": 5.4}, "PBEsol against r²SCAN": {"on_each_member's_sign": {"agree": 2, "disagree": 0}, "on_each_pair's_order": {"agree": 1, "disagree": 0}, "mean_difference": 0.035, "mean_absolute_difference_as_percent_of_the_mean_size": 0.0, "mean_absolute_difference_in_changes_between_members_as_percent_of_their_mean_size": 14.9}}}, {"quantity": "C 1s binding energy from the clean face's vacuum level, in eV", "methods_and_checks": ["Plane-wave PAW DFT in VASP 6.6.1, as the difference of total energies with and without a core hole, corrected on a surface for the hole's periodic images. Each functional takes the same structure, which r²SCAN+rVV10 in our DFT code relaxed, mostly from a learned potential's proposal. Each element's binding energies are tied to one measured line, so the functionals' agreement on their size shows little, and it's their changes between members that test them. The runs have a frozen core, and on our test molecules r²SCAN's 2p shifts of Al, Si, P and S were on average 6 to 7% larger than all-electron PySCF's, by up to 0.6 eV, and some metals' were off by as large a share or more. A small shift whose initial- and final-state parts nearly cancel can be off by a larger one. A member with unlike atoms of an element gives the sort that its note names. Unless the quantity names an element, that atom can be of another element from one member to the next, as the one that binds comes first. Outside metals each face has its own zero, its vacuum level, so a change of binding energy between faces includes that of their potentials, and spectra wouldn't show it as it stands. Members can differ in their site and coverage, and their own records have the known errors."], "members": [{"member": "SiMe3(NMe2)", "note": "1s of C in SiMe3(NMe2), bonded to 3 H and N; its sort is unchecked against measurements", "r²SCAN": 290.64, "HSE06": 290.63, "PBEsol": 290.53}, {"member": "SiMe3(NHSiMe3)", "note": "1s of C in SiMe3(NHSiMe3), bonded to 3 H and Si; its sort is unchecked against measurements", "r²SCAN": 289.66, "HSE06": 289.65, "PBEsol": 289.64}], "agreement": {"margin": 0.1, "all methods": {"on_each_member's_sign": {"agree": 2, "disagree": 0}, "on_each_pair's_order": {"agree": 1, "disagree": 0}}, "HSE06 against r²SCAN": {"on_each_member's_sign": {"agree": 2, "disagree": 0}, "on_each_pair's_order": {"agree": 1, "disagree": 0}, "mean_difference": -0.01, "mean_absolute_difference_as_percent_of_the_mean_size": 0.0, "mean_absolute_difference_in_changes_between_members_as_percent_of_their_mean_size": 0.0}, "PBEsol against r²SCAN": {"on_each_member's_sign": {"agree": 2, "disagree": 0}, "on_each_pair's_order": {"agree": 1, "disagree": 0}, "mean_difference": -0.065, "mean_absolute_difference_as_percent_of_the_mean_size": 0.0, "mean_absolute_difference_in_changes_between_members_as_percent_of_their_mean_size": 9.2}}}, {"quantity": "shift from the substrate's own line, of a surface atom that the species has changed, in eV", "methods_and_checks": ["Plane-wave PAW DFT in VASP 6.6.1, as the difference of total energies with and without a core hole, corrected on a surface for the hole's periodic images. Each functional takes the same structure, which r²SCAN+rVV10 in our DFT code relaxed, mostly from a learned potential's proposal. Each element's binding energies are tied to one measured line, so the functionals' agreement on their size shows little, and it's their changes between members that test them. The runs have a frozen core, and on our test molecules r²SCAN's 2p shifts of Al, Si, P and S were on average 6 to 7% larger than all-electron PySCF's, by up to 0.6 eV, and some metals' were off by as large a share or more. A small shift whose initial- and final-state parts nearly cancel can be off by a larger one. A member with unlike atoms of an element gives the sort that its note names. Unless the quantity names an element, that atom can be of another element from one member to the next, as the one that binds comes first. Outside metals each face has its own zero, its vacuum level, so a change of binding energy between faces includes that of their potentials, and spectra wouldn't show it as it stands. Members can differ in their site and coverage, and their own records have the known errors."], "members": [{"member": "SiMe3(NMe2)", "note": "2p3/2 of surface Ga bonded to 3 As, and to N of the species; its sort is unchecked against measurements", "r²SCAN": 0.12, "HSE06": 0.13, "PBEsol": 0.1}, {"member": "SiMe3(NHSiMe3)", "note": "2p3/2 of surface Ga bonded to 3 As, and to N of the species; its sort is unchecked against measurements", "r²SCAN": 0.19, "HSE06": 0.21, "PBEsol": 0.16}], "agreement": {"margin": 0.1, "all methods": {"on_each_member's_sign": {"agree": 1, "disagree": 0, "too_close_to_tell": 1}, "on_each_pair's_order": {"agree": 0, "disagree": 0, "too_close_to_tell": 1}}, "HSE06 against r²SCAN": {"on_each_member's_sign": {"agree": 2, "disagree": 0}, "on_each_pair's_order": {"agree": 0, "disagree": 0, "too_close_to_tell": 1}, "mean_difference": 0.015, "mean_absolute_difference_as_percent_of_the_mean_size": 9.7, "mean_absolute_difference_in_changes_between_members_as_percent_of_their_mean_size": null}, "PBEsol against r²SCAN": {"on_each_member's_sign": {"agree": 1, "disagree": 0, "too_close_to_tell": 1}, "on_each_pair's_order": {"agree": 0, "disagree": 0, "too_close_to_tell": 1}, "mean_difference": -0.025, "mean_absolute_difference_as_percent_of_the_mean_size": 16.1, "mean_absolute_difference_in_changes_between_members_as_percent_of_their_mean_size": null}}}]}